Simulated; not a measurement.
{"formula": "Sn2P2S6", "space_group": "P2_1/c", "property": "refractive index and optical absorption", "method": {"name": "r²SCAN by independent particles, moved to HSE06's gap, without excitons, local fields, phonons or spin–orbit coupling", "program": "dft", "known_error": "In our tests on 54 crystals with direct gaps over 1.2 eV, it missed the refractive index measured below the gap by 3% on average, while Abbe numbers were about a quarter too high, and absorption near the edge was often only half the measured."}, "notes": ["Local fields, which are strong in a molecule or a molecular ion, would lower the index most along its bonds, and can halve the birefringence.", "The onsets share the error of HSE06's gap. In our tests on 150 semiconductors to which it gave 1 to 4 eV, HSE06 missed the measured gap by 0.3 eV on average, and was up to about 1 eV too narrow in ionic ones.", "Coordinates of k are in the reciprocal axes of the conventional cell.", "The remaining notes are on the crystal's structure and ground state.", "A real form can lie above another if it is made at high pressure or temperature. DFT can also misrank two forms, as r²SCAN puts rutile above anatase, and hcp Co above bcc.", "The gap in r²SCAN is typically 20 to 30% too narrow, by our tests."], "caution": "The crystal's structure or ground state is in some doubt; see the notes after the results.", "values": {"refractive_index_at_long_wavelengths": 2.7, "electronic_permittivity": 7.27, "refractive_index_at_589_nm": 2.95, "refractive_index_at_589_nm_by_polarisation": {"along b": 2.86, "at 17° from c": 2.95, "at 17° from a": 3.04}, "birefringence_at_long_wavelengths": 0.13, "birefringence_at_589_nm": 0.177, "abbe_number": null, "onset_of_direct_absorption_at_1_per_μm_eV": 2.74, "onset_above_band_gap_eV": 0.31, "onset_of_direct_absorption_at_10_per_μm_eV": 2.96, "direct_absorption_at_589_nm_per_μm": 0, "efficiency_of_an_ideal_solar_cell_0.5_μm_thick_by_direct_absorption_percent": 7.5}, "measured": ["Measured on Sn2P2S6 (Pc): refractive index 2.8 (single crystal, at 1313 nm)."], "structure": {"cell": {"a": 6.575, "b": 7.657, "c": 11.508, "beta": 123.83}, "sites": [["Sn", "4e", 0.2397, 0.1491, 0.2832], ["P", "4e", 0.1243, 0.605, 0.0711], ["S", "4e", 0.097, 0.2024, 0.94], ["S", "4e", 0.2986, 0.6871, 0.9792], ["S", "4e", 0.3538, 0.0008, 0.7625]], "relaxed_in": "r²SCAN", "starting_structure": "a calculated one from the Materials Project"}, "ground_state": {"method": "r²SCAN", "program": "dft", "energy_above_hull_meV_per_atom": 7, "magnetic_order": "none"}, "notes_on_the_results": {"notes": ["Every transition is moved up by 0.42 eV, which makes the least direct gap 2.59 eV, as in HSE06. The band gap in HSE06 is 2.43 eV, and without phonons nothing is absorbed between the two.", "The transition across r²SCAN's least direct gap, at a point near k = (0.5, 0.11, 0), is forbidden or nearly so: its Kane energy 2|p|²/m is under 0.01 eV. The first transition at that point whose mean Kane energy is 1 eV or more lies 0.33 eV higher.", "Some polarisation reaches 1 per μm at 2.70 eV, and at 2.92 eV all of them do, a spread of 0.22 eV. The first polarisation lies nearly perpendicular to the bc plane and the last at 11° from c, 88° apart.", "Up to 10 eV, the mean ε₂, smoothed, has peaks of 11 at 5.0 eV and 5.6 at 8.5 eV.", "The mean index rises by 0.2731 from 656 to 486 nm, for an Abbe number of 7.1, which doesn't count, since the crystal absorbs at or near those wavelengths.", "Sunlight (AM1.5G) offers 7.1 mA/cm² above the band gap of 2.43 eV, of which a film 500 nm thick on a mirror, with no reflection at its front, absorbs 3.9 by direct transitions. With only the radiative loss of a perfect absorber with that gap, a film's efficiency would be 7.5%.", "The remaining notes are on the crystal's structure and ground state.", "The crystal lies 7 meV per atom above another structure of this formula, a measured one (COD 7222638) in space group Pc."]}, "run_times": {"this_property": ["HSE06 single point with band energies (20 atoms, 24 k-points, bands at 4 k-points): 26 s on 32 vCPUs (AMD EPYC).", "r²SCAN single point with independent-particle optics, 2 runs (20 atoms, 36 k-points): 62 s (1 k-point for the optics, 35 empty bands) and 26 min (89 empty bands) on 4 vCPUs (Intel Xeon).", "Together these used 2.0 vCPU-hours."]}}